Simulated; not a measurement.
{"formula": "C20H28S4", "space_group": "P-1", "property": "relaxed structure and formation energy", "method": {"name": "r²SCAN+rVV10", "program": "dft", "known_error": "On molecular and organic crystals with hydrogen in our tests, none with a Hubbard U, it put 14 formation energies 0.1 eV per atom below their measured enthalpies, and made volumes 5% too small, on average. Its competing phases and elements may have used any of our builds. Put on one zero, their energies agreed within 0.13 meV per atom in nine of ten, but about one magnetic run in fifty ended in another state."}, "notes": ["The hull is built from a list of measured and predicted phases of these elements, in the same method. Most of those were relaxed by a learned potential and then loosely by DFT, which in a few left the potential's cell as it was.", "The formation energy leaves out zero-point energy, which matters with so much hydrogen.", "The cohesive energy is relative to free atoms, and not to free molecules.", "An organic compound can lie far above the hull and still keep, since its bonds change only over high barriers.", "The groups are judged by their atoms' distances, and leave out bonds to metals.", "A label such as C1 counts that element's sites, in the structure's order.", "The formation energy is relative to graphite, H₂ molecules and orthorhombic S₈.", "Our list of phases has no other structure of this formula, so none was compared."], "caution": "Some of these results are doubtful; see the notes after them.", "structure": {"cell": {"a": 5.84, "b": 6.498, "c": 13.166, "alpha": 87.13, "beta": 82.58, "gamma": 74.81}, "sites": [["C", "2i", -0.0008, 0.4618, 0.1708], ["C", "2i", 0.0909, 0.9782, 0.5292], ["C", "2i", 0.1113, 0.0882, 0.1103], ["C", "2i", 0.2017, 0.2562, 0.1591], ["C", "2i", 0.2668, 0.1748, 0.2663], ["C", "2i", 0.3397, 0.3379, 0.33], ["C", "2i", 0.3849, -0.0028, 0.655], ["C", "2i", 0.4145, 0.3009, 0.0896], ["C", "2i", 0.4522, 0.796, 0.6223], ["C", "2i", 0.4663, 0.9616, 0.2682], ["H", "2i", -0.0435, 0.0562, 0.1583], ["H", "2i", 0.0572, 0.5916, 0.2004], ["H", "2i", 0.0632, 0.4858, 0.9034], ["H", "2i", 0.0571, 0.144, 0.0351], ["H", "2i", 0.1524, 0.5639, 0.7766], ["H", "2i", 0.1046, 0.1443, 0.308], ["H", "2i", 0.1927, 0.4135, 0.3873], ["H", "2i", 0.2488, 0.9376, 0.0997], ["H", "2i", 0.3608, 0.3612, 0.0149], ["H", "2i", 0.3891, 0.4671, 0.2828], ["H", "2i", 0.4272, 0.0773, 0.8066], ["H", "2i", 0.3896, 0.827, 0.291], ["H", "2i", 0.4841, 0.421, 0.1216], ["H", "2i", 0.4387, 0.8426, 0.9237], ["S", "2i", 0.1407, 0.1709, 0.6072], ["S", "2i", 0.289, 0.7225, 0.5353]], "relaxed_in": "r²SCAN+rVV10", "before_relaxation": {"source": "a measured one from the Crystallography Open Database", "space_group": "P-1", "cell": {"a": 6.114, "b": 6.513, "c": 13.459, "alpha": 85.3, "beta": 84.07, "gamma": 73.78}, "sites": [["C", "2i", 0.0041, 0.4482, 0.1731], ["C", "2i", 0.0894, 0.9796, 0.5282], ["C", "2i", 0.1303, 0.0748, 0.1191], ["C", "2i", 0.207, 0.2488, 0.1638], ["C", "2i", 0.2865, 0.1693, 0.2681], ["C", "2i", 0.3583, 0.3346, 0.3254], ["C", "2i", 0.3752, 0.001, 0.6507], ["C", "2i", 0.395, 0.3047, 0.0934], ["C", "2i", 0.4427, 0.7991, 0.6228], ["C", "2i", 0.485, 0.9598, 0.2722], ["H", "2i", 0.0087, 0.0415, 0.1623], ["H", "2i", 0.0483, 0.5576, 0.2014], ["H", "2i", 0.0495, 0.5036, 0.8903], ["H", "2i", 0.0772, 0.1236, 0.0554], ["H", "2i", 0.1168, 0.5871, 0.7835], ["H", "2i", 0.1586, 0.139, 0.3072], ["H", "2i", 0.2389, 0.404, 0.3717], ["H", "2i", 0.2541, 0.9494, 0.1131], ["H", "2i", 0.3403, 0.3528, 0.0296], ["H", "2i", 0.4023, 0.4387, 0.2797], ["H", "2i", 0.4286, 0.0617, 0.791], ["H", "2i", 0.4292, 0.8387, 0.2915], ["H", "2i", 0.4423, 0.4152, 0.1198], ["H", "2i", 0.4777, 0.8183, 0.9137], ["S", "2i", 0.138, 0.1748, 0.5997], ["S", "2i", 0.2863, 0.7241, 0.5381]]}}, "values": {"formation_energy_eV_per_atom": -0.063, "energy_above_hull_meV_per_atom": 110, "cohesive_energy_eV_per_atom": 4.52, "band_gap_eV": 1.43, "gap_is_direct": true, "least_direct_gap_eV": 1.43, "density_g_per_cm3": 1.38, "volume_Å3_per_atom": 9.19, "magnetic_order": "none", "covalent_groups_of_non_metals_per_formula_unit": {"C20H28S4": 1}, "dimensions_of_bonding": 0, "is_polar": false, "nearest_neighbours_Å": {"C–H": 1.09, "C–C": 1.34, "C–S": 1.74}, "neighbours": {"C1, C3 and C8": "3 H at 1.09 to 1.10 Å and 1 C at 1.53 Å", "C2": "1 C at 1.35 Å and 2 S at 1.76 Å", "C4": "4 C (3 at 1.53 and 1 at 1.54 Å)", "C5": "1 H at 1.09 Å and 3 C (1 at 1.54 and 2 at 1.56 Å)", "C6 and C10": "2 H at 1.09 to 1.10 Å (107° apart) and 2 C at 1.49 to 1.56 Å (C–C–C 103°)", "C7 and C9": "2 C at 1.34 to 1.49 Å (113° apart) and 1 S at 1.74 Å", "H1, H2, H3, H4, H5, H6, H7, H8, H9, H10, H11, H12, H13 and H14": "1 C at 1.09 to 1.10 Å", "S1 and S2": "2 C at 1.74 to 1.76 Å (94° apart)"}, "lowest_mixture_of_other_formulas": [{"formula": "CH4", "space_group": "I-43m", "share_of_atoms": 0.673, "formation_energy_eV_per_atom": -0.258, "structure_is_from": "the Materials Project"}, {"formula": "C", "share_of_atoms": 0.25}, {"formula": "S", "share_of_atoms": 0.077}], "energy_above_that_mixture_meV_per_atom": 110}, "measured": ["Measured at 293 K: a = 6.114 Å, b = 6.513 Å, c = 13.459 Å, α = 85.30°, β = 84.07° and γ = 73.78° (Kanno et al., Journal of Materials Chemistry, 2009; COD 7201290). The relaxed volume is 6.5% smaller. In the measured cell, the relaxed fractional coordinates put every atom but H within 0.18 Å of its measured place, and every H within 0.33 Å. A measured place of H is often rough, above all where it was found with X-rays, which hardly see H and put it too near the atom that it is bonded to.", "Measured: volume 9.83 Å³/atom (293 K, diffraction)."], "notes_on_the_results": {"notes": ["DFT reaches this structure both by itself and after a learned potential has taken the relaxation's first steps. No distortion of lower symmetry was looked for, except any that an order of spins or orbitals brings, so the crystal may be unstable against one.", "Its volume ends 6% smaller than in the measured structure from which it began. The calculation leaves out thermal and zero-point expansion.", "The strongest bonds, judged by their lengths, form separate C₂₀H₂₈S₄ groups, and the shortest contact between those is H–H at 2.35 Å. Between atoms other than H it is S–S at 3.35 Å.", "No moments survive from a start with parallel spins.", "The band gap is direct, at Γ.", "In our tests on crystals of molecules, so narrow a gap in r²SCAN+rVV10 was typically 25 to 40% narrower than HSE06's, which may itself be too narrow."]}, "run_times": {"relaxation_and_ground_state": ["The learned potential PET-MAD, first guess at the structure, which DFT may not use (52 atoms): 36 s on 4 vCPUs (AMD EPYC).", "r²SCAN+rVV10 single point, 2 runs (52 atoms, 24 k-points, spin-polarised): 11 to 14 s each on 16 vCPUs (AMD EPYC).", "r²SCAN+rVV10 relaxation, 4 runs (52 atoms): from 9 s (24 k-points, 2 steps) to 30 s (24 k-points, 11 steps) on 16 vCPUs (AMD EPYC), summing to 76 s.", "r²SCAN+rVV10 single point with band energies, 2 runs (52 atoms, 24 k-points): 8 s (bands at 15 k-points) and 16 s (bands at 86 k-points) on 16 vCPUs (AMD EPYC).", "Together these used 36 vCPU-minutes."]}}